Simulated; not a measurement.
{"formula": "Ba2AgSb", "space_group": "Fm-3m", "property": "point defect", "of": {"defect": "O on Sb's site"}, "method": {"name": "HSE06 supercell at one k-point, with the atoms held where r²SCAN+rVV10 left them after a search in PBEsol, and corrected for its size", "program": "VASP 6.6.1, with our DFT code for the band gap and the permittivities, and pydefect 0.10.1 for the correction"}, "notes": ["Charges from +1 to −1 were calculated, in a supercell of 48 atoms whose images lie 11.7 Å apart. There, at one mean-value k-point, away from Γ, VASP relaxed eleven defect structures with PBEsol, and then, with r²SCAN+rVV10, the best at each charge that the defect held. A relaxation stops, often at its first step in the second functional, once it is predicted to gain under 4 meV more in the first or 8 meV in the second, and that gain is counted. One that runs out of steps may have up to 50 meV left. The size correction (after Kumagai and Oba) uses a static permittivity of 34.", "Only the nearest neighbours are listed, so longer bonds may be left out."], "caution": "Some of these results are doubtful; see the notes after them.", "structure": {"cell": {"a": 8.259}, "sites": [["Ba", "8c", 0.25, 0.25, 0.25], ["Ag", "4a", 0, 0, 0], ["Sb", "4b", 0.5, 0.5, 0.5]], "relaxed_in": "r²SCAN+rVV10", "starting_structure": "a calculated one from the Alexandria database"}, "values": {"host_band_gap_eV": 0.48, "stable_charges": [1, 0], "transition_levels": [{"charges": "+1/0", "above_valence_band_eV": 0.28, "below_conduction_band_eV": 0.2}]}, "ground_state": {"method": "r²SCAN+rVV10", "program": "our DFT code", "energy_above_hull_meV_per_atom": 48, "magnetic_order": "none"}, "notes_on_the_results": {"notes": ["VASP then ran HSE06 on two of the defect's structures and on the perfect cell, with the atoms held. Those are the states that were stable in r²SCAN or might become so, and the hybrid hasn't tested any other charge. The valence-band top is the perfect cell's highest level, moved by r²SCAN's step from its k-point to the true top, and the gap of 0.5 eV is HSE06's by our DFT code. These values leave out spin–orbit coupling, which hardly changes the ground state's gap.", "As the Fermi level rises through the gap, the defect's charge goes from +1 to 0. (+1/0) lies 0.28 eV above the valence-band top and 0.20 eV below the conduction-band bottom. No negative state was found to be stable in the gap.", "Counting from the valence-band top, the study from r²SCAN+rVV10's energies, in the same gap, has (+1/0) at 0.22 eV.", "At a charge of +1, it has 1 Ag at 2.55 Å and 4 Ba at 2.64 to 2.70 Å, where Sb had 8 Ba at 3.58 Å and 6 Ag at 4.13 Å (of which 4 Ba are now 4.93 to 4.98 Å away and 5 Ag are now 4.40 to 5.71 Å away), and lies 1.8 Å off the site. At a charge of 0, with one unpaired electron and 40% of the atoms' spin on one O and four Ba, it has 1 Ag at 2.49 Å and 4 Ba at 2.63 to 2.67 Å, where Sb had 8 Ba at 3.58 Å and 6 Ag at 4.13 Å (of which 4 Ba are now 4.97 to 5.03 Å away and 5 Ag are now 4.47 to 5.84 Å away), and lies 1.9 Å off the site.", "At a charge of −1 the extra electrons spread widely from each of the search's usual starting structures that settled in PBEsol, whose conduction band lies too low. So four distorted starting structures were relaxed again at a k-point where that band lies 0.21 eV higher. None gave a settled structure with those electrons localised in the gap. A DX centre isn't ruled out.", "The remaining notes are on the crystal's structure and ground state.", "In r²SCAN+rVV10, a gap as narrow as this crystal's is often half the real one, or less."], "on_the_method": {"known_error": "Twenty donors' levels were 0.13 eV from measured ones on average, but the eight deeper than 0.1 eV were 0.3 off and the worst 1.2."}}, "run_times": {"this_property": ["Our DFT code, r²SCAN single point, 2 runs (4 atoms): 5 s (4×4×4 k-mesh) and 6 s (7×7×7 k-mesh) on 4 vCPUs (AMD EPYC).", "Our DFT code, r²SCAN single point with band energies, 4 runs (4 atoms, 6×6×6 k-mesh): from 5 s (bands at 7 k-points) to 8 s (bands at 49 k-points) on 4 vCPUs (AMD EPYC), summing to 26 s.", "Our DFT code, HSE06 single point with band energies (4 atoms, 5×5×5 k-mesh, bands at 5 k-points): 57 s on 16 vCPUs (AMD EPYC).", "Our DFT code, r²SCAN single point with band energies (4 atoms, 5×5×5 k-mesh, bands at 4 k-points): 5 s on 4 vCPUs (Intel Xeon).", "Our DFT code, r²SCAN DFPT Γ-point phonons, permittivity and Born charges with their ground state (4 atoms, 6×6×6 k-mesh, 9×9×9 k-mesh for the density and further k-points of its own for the field's response): 98 s on 4 vCPUs (Intel Xeon).", "pydefect, finite-size charge corrections, 10 runs: 2 to 4 s each on 4 vCPUs, summing to 25 s.", "Its runs, timed or not, include those on the perfect crystal, and the semilocal search for the defect's structures."]}}